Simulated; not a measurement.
{"formula": "NdCo9Si2", "space_group": "I4_1/amd", "property": "relaxed structure and formation energy", "method": {"name": "r²SCAN", "program": "our DFT code", "known_error": "On magnetic metals in our tests, it missed measured formation enthalpies by 0.08 eV per atom and volumes by 2% on average. Its competing phases and elements may have used any of our builds. Put on one zero, their energies agreed within 0.13 meV per atom in nine of ten, but about one magnetic run in fifty ended in another state."}, "notes": ["A learned potential took the relaxation's first steps, and DFT finished it. No distortion of lower symmetry was looked for, except any that an order of spins or orbitals brings, so the crystal may be unstable against one.", "The hull is built from a list of measured and predicted phases of these elements, in the same method. Most of those were relaxed by a learned potential and then loosely by DFT, which in a few left the potential's cell as it was.", "The states at the Fermi level are averaged over about 0.1 eV.", "A label such as Co1 counts that element's sites, in the structure's order.", "The formation energy is relative to double hcp Nd, ferromagnetic fcc Co (lower in r²SCAN than its usual form) and diamond Si.", "Our list of phases has no other structure of this formula, so none was compared.", "Nd is calculated as trivalent, with its 4f electrons held in the core, so their moment and levels are left out. Its PAW file is pslibrary's, regenerated with an added f projector that was set by agreement with VASP.", "Holding 4f in the core leaves false steps in formation energy from one lanthanide to the next. The energy above the hull mostly cancels these steps. r²SCAN puts the magnetic metals Cr, Fe and Co too low in energy beside many of their compounds, so one that has been made can seem unstable, most of all where that element is among its competing phases. In our tests, the formation energies of CoSb, Co₂P, Zr₂Co, HfCo₂, FeGe, FeSi and Cr₃Si lay about 0.1 to 0.2 eV per atom above measured ones, but those of Pt's alloys with Cr or Fe (CrPt₃, FePt, FePt₃ and Fe₃Pt) lay about as far below. A frozen 4f shell overstates the lanthanides' contraction.", "r²SCAN can give a metal moments that are too large, or that the real one lacks, and can choose the wrong order."], "values": {"formation_energy_eV_per_atom": -0.19, "energy_above_hull_meV_per_atom": 99, "band_gap_eV": 0.0, "states_at_fermi_level_per_eV_per_atom": 0.7, "unenhanced_sommerfeld_coefficient_mJ_per_K2_per_mol_of_atoms": 1.66, "density_g_per_cm3": 8.1, "volume_Å3_per_atom": 12.48, "magnetic_order_without_4f_moments": "ferromagnetic", "kind_of_order_is_decided_in_this_method": true, "net_moment_without_4f_moments_μB_per_formula_unit": 12.82, "dimensions_of_bonding": 3, "is_polar": false, "nearest_neighbours_Å": {"Co–Co": 2.35, "Co–Si": 2.36, "Nd–Co": 3.06}, "neighbours": {"Nd": "18 Co (8 at 3.06, 8 at 3.11 and 2 at 3.27 Å) and 4 Si at 3.43 Å", "Co1": "4 Si at 2.53 Å, 8 Co at 2.60 Å and 2 Nd at 3.27 Å", "Co2": "8 Co at 2.35 to 2.65 Å, 2 Si at 2.36 and 2.37 Å and 2 Nd at 3.06 and 3.11 Å", "Si": "10 Co (4 at 2.36, 4 at 2.37 and 2 at 2.53 Å) and 2 Nd at 3.43 Å"}, "shortest_distances_of_other_pairs_Å": {"Si–Si": 3.76}, "lowest_mixture_of_other_formulas": [{"formula": "Co", "share_of_atoms": 0.583}, {"formula": "NdCo2Si2", "space_group": "I4/mmm", "share_of_atoms": 0.417, "formation_energy_eV_per_atom": -0.693, "structure_is_from": "the Materials Project"}], "energy_above_that_mixture_meV_per_atom": 99}, "structure": {"origin_choice": 2, "cell": {"a": 9.572, "c": 6.537}, "sites": [["Nd", "4a", 0, 0.75, 0.125], ["Co", "4b", 0, 0.25, 0.375], ["Co", "32i", 0.1226, 0.0416, 0.1935], ["Si", "8d", 0, 0, 0.5]], "relaxed_in": "r²SCAN", "before_relaxation": {"source": "a calculated one from the Materials Project", "space_group": "I4_1/amd", "origin_choice": 2, "cell": {"a": 9.672, "c": 6.269}, "sites": [["Nd", "4a", 0, 0.75, 0.125], ["Co", "4b", 0, 0.25, 0.375], ["Co", "32i", 0.1258, 0.0438, 0.1838], ["Si", "8d", 0, 0, 0.5]]}}, "notes_on_the_results": {"notes": ["The relaxed crystal is itself among the listed phases, one from the Materials Project, and the Materials Project or the COD lists a sample in its space group."]}, "run_times": {"relaxation_and_ground_state": ["The learned potential PET-OMat, first guess at the structure, which DFT may not use (24 atoms): 9 s on 4 vCPUs (AMD EPYC).", "Our DFT code, r²SCAN single point, 4 runs (24 atoms): from 20 s (108 k-points, light settings) to 2.0 min (320 k-points, spin-polarised) on 4 vCPUs (AMD EPYC), summing to 3.5 min.", "Our DFT code, r²SCAN single point, 11 runs (24 atoms, spin-polarised): from 15 s (108 k-points, light settings) to 57 s (320 k-points) on 16 vCPUs (AMD EPYC), summing to 4.8 min.", "Our DFT code, r²SCAN single point (48 atoms, 80 k-points, spin-polarised, light settings): 6 s on one H100 GPU.", "Our DFT code, r²SCAN relaxation (24 atoms, 160 k-points, spin-polarised, 9 steps): 2.8 min on 4 vCPUs (Intel Xeon Platinum 8488C).", "Our DFT code, r²SCAN relaxation, 3 runs (24 atoms, 160 k-points, spin-polarised): from 42 s (2 steps) to 1.9 min (8 steps) on 16 vCPUs (AMD EPYC), summing to 4.1 min.", "Our DFT code, r²SCAN single point with band energies (24 atoms, 320 k-points, bands at 89 k-points, spin-polarised): 1.9 min on 4 vCPUs (AMD EPYC 9R45).", "Together these used 3.0 vCPU-hours and 6 s of an H100."]}}